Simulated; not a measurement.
{"formula": "Ag4V2O7", "space_group": "Pbca", "property": "a calculation that gave no result", "of": "relaxed structure and ground state", "method": {"name": "vdW-DF-cx", "program": "VASP 6.6.1", "in_general": "The crystal is relaxed with density functional theory in VASP, a plane-wave PAW code, using vdW-DF-cx, a nonlocal van der Waals functional, with spin. DFT starts from a learned potential's guess (PET-MAD or PET-OMat) where that lies near the starting structure, and from the starting structure too where the guess goes far. A few collinear magnetic orders are tried wherever a moment survives, and the relaxation keeps the starting symmetry unless such an order lowers it. All this is at 0 K, for perfectly ordered crystals, without zero-point energy, spin–orbit coupling or a Hubbard U. VASP gives the energies, forces and stresses, and our own optimiser moves the atoms and the cell, with the stress corrected for the finite cutoff."}, "notes": ["Its times may leave out other runs that it had begun."], "structure": {"relaxed_in": null, "starting_structure": "a measured one from the Crystallography Open Database", "before_relaxation": {"space_group": "Pbca", "cell": {"a": 10.89, "b": 13.925, "c": 18.82}, "sites": [["Ag", "8c", 0.0009, 0.1409, 0.0898], ["Ag", "8c", 0.0018, 0.6235, 0.9165], ["Ag", "8c", 0.0091, 0.1146, 0.4176], ["Ag", "8c", 0.009, 0.1303, 0.9141], ["Ag", "8c", 0.2228, 0.1011, 0.6733], ["Ag", "8c", 0.2485, 0.1221, 0.3294], ["Ag", "8c", 0.2493, 0.1295, 0.8355], ["Ag", "8c", 0.2488, 0.1576, 0.161], ["V", "8c", 0.0142, 0.7493, 0.743], ["V", "8c", 0.0174, 0.0166, 0.2421], ["V", "8c", 0.2451, 0.0032, 0.9981], ["V", "8c", 0.2446, 0.7291, 0.5012], ["O", "8c", 0.01, 0.0818, 0.7089], ["O", "8c", 0.032, 0.622, 0.2105], ["O", "8c", 0.065, 0.5067, 0.3347], ["O", "8c", 0.085, 0.74, 0.324], ["O", "8c", 0.095, 0.6945, 0.6786], ["O", "8c", 0.127, 0.6926, 0.0009], ["O", "8c", 0.132, 0.0846, 0.0049], ["O", "8c", 0.144, 0.2381, 0.7584], ["O", "8c", 0.159, 0.5031, 0.0694], ["O", "8c", 0.168, 0.232, 0.4251], ["O", "8c", 0.168, 0.6114, 0.5003], ["O", "8c", 0.172, 0.0289, 0.2271], ["O", "8c", 0.172, 0.2333, 0.5783], ["O", "8c", 0.179, 0.5078, 0.9175]]}}, "notes_on_the_results": {"notes": ["It was stopped before it finished."]}, "run_times": {"this_calculation": ["The learned potential PET-OMat, first guess at the structure, which DFT may not use (208 atoms): 1.9 min on 4 vCPUs (AMD EPYC).", "VASP, vdW-DF-cx single point, 2 runs (208 atoms, 2 k-points, spin-polarised, light settings): 2.8 to 4.0 h each on 32 vCPUs (AMD EPYC).", "The learned potential PET-OMat, finite-difference Hessian to precondition DFT's relaxation, 2 runs (208 atoms): 1.9 to 2.1 min each on 4 vCPUs (AMD EPYC).", "VASP, vdW-DF-cx relaxation, unfinished, 2 runs (208 atoms, 2 k-points): 5.0 to 10 h each on 32 vCPUs (AMD EPYC).", "Together these used 700 vCPU-hours."]}}